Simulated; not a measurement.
{"formula": "RbKIn2Te4", "space_group": "I422", "property": "relaxed structure and formation energy", "method": {"name": "r²SCAN+rVV10", "program": "dft"}, "notes": ["A learned potential took the relaxation's first steps, and DFT finished it. No distortion of lower symmetry was looked for, except any that an order of spins or orbitals brings, so the crystal may be unstable against one.", "The values with spin–orbit coupling rest on a further run, with no atom moved. All the others leave it out.", "The hull is built from a list of measured and predicted phases of these elements, in the same method. Most of those were relaxed by a learned potential and then loosely by DFT, which in a few left the potential's cell as it was.", "The formation energy is relative to bcc Rb, bcc K, fcc In and trigonal Te.", "Our list of phases has no other structure of this formula, so none was compared.", "The gap in r²SCAN+rVV10 is typically 20 to 30% too narrow, by our tests.", "With spin–orbit coupling a gap in r²SCAN+rVV10 is usually too narrow, so it needn't be nearer the real one than the gap without."], "values": {"formation_energy_eV_per_atom": -0.886, "energy_above_hull_meV_per_atom": 2, "cohesive_energy_eV_per_atom": 3.02, "band_gap_eV": 1.37, "gap_is_direct": false, "least_direct_gap_eV": 1.61, "density_g_per_cm3": 5.13, "volume_Å3_per_atom": 34.96, "magnetic_order": "none", "formation_energy_with_spin_orbit_eV_per_atom": -0.882, "band_gap_with_spin_orbit_eV": 1.19, "least_direct_gap_with_spin_orbit_eV": 1.6, "dimensions_of_bonding": 3, "is_polar": false, "nearest_neighbours_Å": {"In–Te": 2.83, "Rb–K": 3.68}, "neighbours": {"Rb": "2 K at 3.68 Å and 8 Te at 3.71 Å [RbTe₈ square antiprism]", "K": "2 Rb at 3.68 Å and 8 Te at 3.71 Å [KTe₈ square antiprism]", "In": "4 Te at 2.83 Å [InTe₄ tetrahedron, angles 99 to 115°]", "Te": "2 In at 2.83 Å (81° apart), 2 Rb at 3.71 Å and 2 K at 3.71 Å"}, "shortest_distances_of_other_pairs_Å": {"In–In": 3.68}, "lowest_mixture_of_other_formulas": [{"formula": "KInTe2", "space_group": "I4/mcm", "share_of_atoms": 0.5, "formation_energy_eV_per_atom": -0.881, "structure_is_from": "the Materials Project"}, {"formula": "RbInTe2", "space_group": "I4/mcm", "share_of_atoms": 0.5, "formation_energy_eV_per_atom": -0.895, "structure_is_from": "the Materials Project"}], "energy_above_that_mixture_meV_per_atom": 2}, "structure": {"cell": {"a": 8.717, "c": 7.362}, "sites": [["Rb", "2a", 0, 0, 0], ["K", "2b", 0, 0, 0.5], ["In", "4c", 0, 0.5, 0], ["Te", "8j", 0.1741, 0.6741, 0.25]], "relaxed_in": "r²SCAN+rVV10", "before_relaxation": {"source": "a calculated one from the Open Quantum Materials Database", "space_group": "I422", "cell": {"a": 8.917, "c": 7.498}, "sites": [["Rb", "2a", 0, 0, 0], ["K", "2b", 0, 0, 0.5], ["In", "4c", 0, 0.5, 0], ["Te", "8j", 0.1716, 0.6716, 0.25]]}}, "notes_on_the_results": {"notes": ["Through its 4 Te, In shares edges with 2 In. That count leaves out Rb and K.", "No moments survive from a start with parallel spins.", "The band gap is indirect, from a point near k = (0.21, 0.21, 0) to the zone-boundary point k = (1, 0, 0). The least direct gap lies at the zone-boundary point k = (1, 0, 0). Here k is in the reciprocal axes of the conventional cell."], "on_the_method": {"known_error": "On compounds with a large volume per atom in our tests, it missed measured formation enthalpies by 0.06 eV per atom and volumes by 1.7% on average. Its competing phases and elements may have used any of our builds. Put on one zero, their energies agreed within 0.13 meV per atom in nine of ten, but about one magnetic run in fifty ended in another state."}}, "run_times": {"relaxation_and_ground_state": ["The learned potential PET-MAD, first guess at the structure, which DFT may not use (8 atoms): 10 s on 4 vCPUs (Intel Xeon).", "r²SCAN+rVV10 single point, 3 runs (8 atoms): from 7 s (3×3×3 k-mesh) to 19 s (144 k-points) on 4 vCPUs (Intel Xeon), summing to 44 s.", "r²SCAN+rVV10 relaxation (8 atoms, 32 k-points, 6 steps): 20 s on 4 vCPUs (Intel Xeon).", "r²SCAN+rVV10 single point with band energies, 2 runs (8 atoms, 32 k-points): 11 s (bands at 12 k-points) and 18 s (bands at 37 k-points) on 4 vCPUs (Intel Xeon).", "r²SCAN+rVV10+SOC single point with band energies, 2 runs (8 atoms, 3×3×3 k-mesh): 5 s (bands at 8 k-points) and 9 s (with a search for the band edges over many further k-points) on 16 vCPUs (AMD EPYC).", "Together these used 11 vCPU-minutes."]}}